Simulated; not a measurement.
{"fragment": "Rh(CH2CHCH2)(CO)2", "formula": "RhC5H5O2", "covered_by": "Cl*, 12 in the cell, or 7.6 a nm²", "face": "MnP-type RhSi(011)", "about": "Part of a network of reactions for the thermal atomic layer deposition of RhSi on itself. The slab was cut from the crystal at rev-vdW-DF2's lattice (a = 5.570, b = 3.107, c = 6.393 Å), and is 7.0 Å thick, with its lowest 50% of atoms held and Si outermost. In rev-vdW-DF2 it had the lowest surface energy of 38 endings of 9 low-index faces that aren't polar, each in its smallest cell, at chemical potentials midway between those of the film's equilibria with its two neighbouring solids. In rev-vdW-DF2's tests of this slab with Cl, CO and an adatom, a finer k-mesh than the energies' moved an energy of adsorption by up to 0.02 eV (1.2%), and more held layers by 0.05 eV (3.8%), where the percentages are of those energies' mean size. The film is taken to be this form of the crystal, though it may grow in another, or be amorphous.", "method": "Plane-wave PAW DFT in our DFT code. rev-vdW-DF2 made the structures and vibrations, from starts that learned potentials proposed, and r²SCAN+rVV10, optB88-vdW and RPBE are single points on those structures. optB88-vdW is close kin to rev-vdW-DF2, so their agreement shows little. RPBE has no dispersion, so it binds large fragments too weakly, to the slab and to each other. A star marks what is adsorbed. Energies are electronic, with no zero-point energy unless they say so. PET-MAD ran with D3 dispersion. The slab is Rh48Si48, with its lowest 48 atoms held, in a cell of 1.58 nm² by 27.5 Å, with a dipole correction. Its k-mesh is 2×2 shifted for structures and 2×2 shifted for energies, which are extrapolated from a Gaussian smearing of 0.2 eV. Each energy had a search for lower electronic states. rev-vdW-DF2's also tested for a magnet, and the other methods have spin only where it found one. In a bond or a structure the slab's atoms are marked (s) and the layer's (l), and z is from the slab's highest atom under the layer alone. Atoms count as bonded within 1.22 times the sum of their covalent radii plus 0.1 Å, and hollows of different stacking aren't told apart. Wavenumbers are with the slab held still, so by the reduced mass the stretch of a bond to one of its atoms is too low, by up to about half where that atom is much the lighter. The layer is held still too, so the stretch of a heavy atom's bond to one of its light atoms can be several times too low. The layer's copies are spectators, and whatever the equation names is added to them. Every structure has that same count, which stay whole on the slab but are arranged anew, and its energy is taken against the layer alone, as its own search arranged it, which needn't be the lowest way. What is added can squeeze the spectators into the rest of a small cell, which can cost more than on a wide face at this coverage. Only a metal atom that is added, bare or in a complex, may bond to spectators, and not if one of its ligands is their like. Any other bond to one counts as another species, and so as another step. Whether such a layer would form, or last at a process's temperature, isn't tested here.", "the_layer_alone_in_rev-vdW-DF2": {"copies_by_their_bonds": {"Cl to 1 Si": 8, "Cl to 2 Rh": 4}}, "known_errors": ["Against 9 binding energies of H, O and small molecules on Ru, Rh and Ir, derived from measurements, the mean absolute error was 0.33 eV (29% of the mean size) in rev-vdW-DF2, 0.49 (43%) in r²SCAN+rVV10, 0.33 (29%) in optB88-vdW and 0.29 (25%) in RPBE. In rev-vdW-DF2, all of them were too strong. RPBE's error is mostly that of NH₃ and two alkanes, which it binds too weakly or not at all. In rev-vdW-DF2, 7 differences between them of over 0.2 eV (0.61 on average) were 25% off, and 100% had the right sign. So rev-vdW-DF2 missed our pass mark (0.2 eV and 25%, with differences under 50% off and 85% right in sign). Trends between faces are barely tested. No measured case had a halogen, a precursor or a large ligand, or was on Mo or a compound.", "In all 26 whole reactions that were checked against tabulated enthalpies (of metal halides, carbonyls and RuO₄), all four methods put the way from the gaseous precursor to the film too far uphill, by a mean 1.6 to 1.9 eV a molecule (47% to 57% of the mean size). Their spread doesn't show this error, and how it's shared among the steps is unknown.", "That check is of clean faces. Among spectators only two values were checked, water's binding among O on Ru and CO's barrier to burning among O on Rh (with 0.44 of a layer, against the measured 0.5), and the mean absolute error was 0.18 eV (20% of the mean size) in rev-vdW-DF2, 0.33 (37%) in r²SCAN+rVV10, 0.18 (21%) in optB88-vdW and 0.27 (30%) in RPBE. These are too few for a pass.", "A lower arrangement may exist. A fragment that is no step's reactant has seldom had such a start.", "Of 161 random states and tops on covered faces, a search twice as long from another seed found one lower by over 0.1 eV for 29 (18%), by 1.12 eV at most, and only a higher one for 25. It found one for 1 of the 2 that had none.", "In 14 random cases with no spin in the narrower cells, VASP's r²SCAN+rVV10 gave the saddles' heights over their two ends within 0.008 eV of this program's on average (1.0% of their mean size), and 0.04 eV at worst."], "search": "The learned potential PET-MAD relaxed 56 starts, and then 32 changes to the lowest. The starts brought the free molecule down onto the layer or into a hole in it, or took its poses from the clean face, so a lower form may lie behind a barrier. Another learned potential relaxed the lowest again. DFT relaxed 6 of the proposed structures.", "reaction": "Rh(CH2CHCH2)(CO)2(g) → Rh(CH2CHCH2)(CO)2*", "its_energy_eV": {"covered": {"rev-vdW-DF2": -1.24, "r²SCAN+rVV10": -1.47, "optB88-vdW": -1.08, "RPBE": 2.06, "range": "3.53 eV, 241% of their mean size (0.39 eV without RPBE)", "signs": "differ, but only by RPBE's"}, "clean": {"rev-vdW-DF2": -2.82, "r²SCAN+rVV10": -3.15, "optB88-vdW": -2.73, "RPBE": -1.04}}, "rise_from_the_clean_face_eV": {"rev-vdW-DF2": 1.59, "r²SCAN+rVV10": 1.68, "optB88-vdW": 1.65, "RPBE": 3.09, "range": "1.50 eV, 75% of their mean size (0.09 eV without RPBE)", "signs": "agree"}, "entrance": {"about": "A rough estimate of what it costs to get through the layer. PET-MAD pressed the molecule through the layer onto the slab and lifted it off in several ways, and DFT relaxed only the highest point of the lowest one or two, with the height of its centre held and springs that keep its bonds from stretching far, which can raise it. A point whose layer then moved by over 0.8 Å is passed over, so the easiest way in may be lower. It lay 2.0 Å from the slab. That is no saddle, it includes any rearranging of the layer, and the factor has no entropy. The layer moved by up to 0.8 Å in that relaxation, so a point further in may lie higher.", "above_the_free_molecule_eV": {"rev-vdW-DF2": 0.31, "r²SCAN+rVV10": 0.25, "optB88-vdW": 0.18, "RPBE": 2.24, "range": "2.06 eV, 277% of their mean size (0.13 eV without RPBE)", "signs": "agree"}, "°C": [200, 300, 400], "log10_Boltzmann_factor": {"rev-vdW-DF2": [-3.3, -2.7, -2.3], "r²SCAN+rVV10": [-2.7, -2.2, -1.9], "optB88-vdW": [-1.9, -1.6, -1.3], "RPBE": [-23.9, -19.7, -16.8], "range": [22.0, 18.1, 15.5], "range_without_RPBE": [1.4, 1.1, 1.0]}}, "in_rev-vdW-DF2": {"bonded": "Rh to 4 Rh and 2 Si; C to 1 Si; C to 1 Rh (×2)", "bonded_on_the_clean_face": "Rh to 4 Rh and 2 Si; C to 1 Si; C to 1 Rh (×2)", "bonds_to_the_slab_Å": {"Rh1–Si(s)": [2.36, 2.45], "Rh1–Rh(s)": [2.74, 2.79, 2.82, 2.93], "C2–Si(s)": [1.92], "C10–Rh(s)": [2.12], "C12–Rh(s)": [2.07]}, "own_bonds_Å": {"Rh1–C5": 2.36, "C2–C5": 1.49, "Rh1–C7": 2.32, "C5–C7": 1.38, "Rh1–C10": 2.0, "C10–O11": 1.17, "Rh1–C12": 2.04, "C12–O13": 1.18}, "bader_charge_e": -1.01, "bader_charges_e": {"Rh1": -0.07, "C2": -0.61, "C5": -0.07, "C7": -0.08, "C10": 0.84, "O11": -1.08, "C12": 0.8, "O13": -1.08}, "work_function_eV": {"the_layer_alone": 6.03, "with_it": 5.75}, "to_the_nearest_spectators_Å": ["H6–Cl(l) 2.44", "H4–Cl(l) 2.59", "H4–Cl(l) 2.78"], "structure_Å": "Rh1 0.00 0.00 0.72; C2 2.40 -1.41 2.04; H3 3.46 -1.23 2.27; H4 2.09 -2.41 2.38; C5 1.49 -0.33 2.53; H6 1.92 0.66 2.65; C7 0.20 -0.56 2.96; H8 -0.17 -1.58 3.07; H9 -0.37 0.22 3.47; C10 0.15 1.91 1.29; O11 0.52 2.47 2.25; C12 -1.66 -1.15 0.99; O13 -2.04 -1.87 1.84; Si(s) -0.08 0.08 -1.73; Rh(s) -2.35 -0.36 -0.79; Rh(s) 1.98 1.18 -1.09; Rh(s) -0.68 2.29 -0.63; Rh(s) -0.33 -2.28 -0.85; Si(s) 1.94 -1.23 0.18; Cl(l) 4.10 1.58 2.08; Cl(l) 3.18 -4.32 1.01; Cl(l) 0.13 -4.35 2.04"}, "run_times": ["a search for a fragment's layers with the learned potential PET-MAD (116 atoms): 2,883 s on 16 vCPUs (AMD EPYC).", "anneals by molecular dynamics, and relaxations with a learned potential, and not DFT (108 atoms): 26 s on one shared H100.", "relaxations with a learned potential, and not DFT, 2 runs (108 to 121 atoms): 1 s each on one shared H100.", "rev-vdW-DF2 relaxation of a slab in our DFT code, 11 runs (108 to 121 atoms): 94 to 985 s each on 16 vCPUs (AMD EPYC, Intel Xeon).", "rev-vdW-DF2 single point on a slab in our DFT code, with a search for lower electronic states, 6 runs (108 to 121 atoms): 49 to 691 s each on 16 vCPUs (AMD EPYC, Intel Xeon).", "a search for a fragment's poses with the learned potential PET-MAD (109 atoms): 1,769 s on 16 vCPUs (AMD EPYC).", "a search for a fragment's poses among spectators with the learned potential PET-MAD (121 atoms): 1,286 s on 16 vCPUs (AMD EPYC).", "r²SCAN+rVV10 single point on a slab in our DFT code, with a search for lower electronic states, 3 runs (108 to 121 atoms): 192 to 721 s each on 16 vCPUs (AMD EPYC, Intel Xeon).", "optB88-vdW single point on a slab in our DFT code, with a search for lower electronic states, 3 runs (108 to 121 atoms): 38 to 60 s each on 16 vCPUs (AMD EPYC).", "RPBE single point on a slab in our DFT code, with a search for lower electronic states, 3 runs (108 to 121 atoms): 46 to 124 s each on 16 vCPUs (AMD EPYC, Intel Xeon).", "rev-vdW-DF2 force constants of an adsorbate by finite differences in our DFT code, 3 runs (121 atoms): 1,089 to 1,403 s each on 16 vCPUs (Intel Xeon).", "rev-vdW-DF2 relaxation with a molecule's height held in our DFT code, with the learned potential PET-MAD choosing the steps, 2 runs (121 atoms): 302 to 322 s each on 16 vCPUs (AMD EPYC)."]}